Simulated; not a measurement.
{"formula": "Pt5Zn4In", "space_group": "P4/mmm", "property": "orbital make-up of the electronic states", "method": {"name": "r²SCAN, with Löwdin's projections of the states", "program": "our DFT code", "known_error": "In our tests on 61 crystals, our DFT code and VASP agreed within 0.05 eV on a centre and 1 point on a share nine times in ten, but another choice of orbitals often changes a share by 10 to 60% of itself, and typically moves a centre by 0.1 eV, or by 0.3 for an early metal's d and 0.7 for a metal's p."}, "notes": ["Our DFT code projects the states on free atoms' orbitals, made orthogonal by Löwdin's method, and our own script averages over energy, so counts and shares are approximate.", "A shell's centre is the mean energy of the middle 80% of its filled states, over all its element's atoms, and its marks are the means around their 10% and 90% points. Its count includes its share of the bonds, so a formally empty shell has one too.", "In our tests against measurement (in arXiv:1505.05245 and arXiv:2007.11150), r²SCAN put the d states of Zn and Cd 1.6 to 3.2 eV too high.", "Energies are from the Fermi level, and states are counted down to −12 eV, or −17 for Zn 3d, In 5s and In 5p. A shell may have gaps between its marks, so its centre is a mean and needn't be a level. Weight in a distant band can pull a mark far out, and the centre too.", "Densities of states are of both spins, and are converged to about 5%, except beside narrow peaks and in dips. Those at the Fermi level are averaged over about 0.1 eV, so beside a steep edge they take in its tail.", "These states are calculated without spin–orbit coupling, which would split In 5p and Pt 5d."], "caution": "Some of these results are doubtful; see the notes after them.", "values": {"filled_shells": {"Pt 5d": {"electrons_per_atom": 9.3, "centre_eV": -3.54, "lower_mark_eV": -6.1, "upper_mark_eV": -1.8}, "Zn 3d": {"electrons_per_atom": 10.0, "centre_eV": -7.48, "lower_mark_eV": -7.9, "upper_mark_eV": -6.4}, "In 5s": {"electrons_per_atom": 1.0, "centre_eV": -7.55, "lower_mark_eV": -10.8, "upper_mark_eV": -2.6}, "In 5p": {"electrons_per_atom": 2.3, "centre_eV": -5.08, "lower_mark_eV": -9.3, "upper_mark_eV": -1.2}}, "states_at_the_fermi_level_per_eV_per_atom": 0.21, "mean_states_per_eV_per_atom_in_ranges_from_the_fermi_level": {"−1.5 to 0 eV": 0.27, "−0.3 to 0 eV": 0.22, "0 to 0.3 eV": 0.22, "0 to 1.5 eV": 0.3}, "shares_at_the_fermi_level_percent": {"Pt 5d": 39, "In 5p": 11, "In 5s": 2, "Zn 3d": 1, "the rest": 46}, "states_at_the_fermi_level_per_eV_per_atom_of_its_element": {"Pt 5d": 0.17, "Zn 3d": 0.008, "In 5s": 0.036, "In 5p": 0.24}}, "structure": {"cell": {"a": 2.897, "c": 17.644}, "sites": [["Pt", "1a", 0, 0, 0], ["Pt", "2g", 0, 0, 0.1933], ["Pt", "2g", 0, 0, 0.3872], ["Zn", "2h", 0.5, 0.5, 0.0963], ["Zn", "2h", 0.5, 0.5, 0.2885], ["In", "1d", 0.5, 0.5, 0.5]], "relaxed_in": "r²SCAN", "starting_structure": "a calculated one from the Alexandria database"}, "ground_state": {"method": "r²SCAN", "program": "our DFT code", "energy_above_hull_meV_per_atom": 46, "magnetic_order": "none"}, "notes_on_the_results": {"notes": ["Within 1.5 eV of the Fermi level the density of states, per eV and atom and averaged over about 0.1 eV, is highest (0.54) at the lower end of that range. Within 1.5 eV of the Fermi level it is lowest (0.21) at the Fermi level.", "The rest of the states lies in shells that aren't named, such as most elements' outer s, or in no orbital, as between the atoms. At the Fermi level it is so large that the named shells are a poor description. Most metals' empty p shells aren't projected on, so their neighbours' counts and shares take in part of that weight."]}, "run_times": {"this_property": ["Our DFT code, r²SCAN single point with density of states (10 atoms, 432 k-points, 2,116-point k-mesh for the density of states): 21 s on 16 vCPUs (AMD EPYC)."]}}